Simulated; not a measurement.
{"formula": "Ca2Ir2InGe3", "space_group": "Cm", "property": "electric field gradients and quadrupole couplings", "method": {"name": "r²SCAN", "program": "dft", "known_error": "These runs use's own PAW data, which differ from the ground state's."}, "notes": ["The gradients are for atoms at rest. Vzz is the tensor's principal value of largest size. A coupling is the size of eQVzz/h, for the isotope's tabulated quadrupole moment Q (Stone, IAEA, INDC(NDS)-0833, 2021). A site's number counts its element's sites in the structure's order.", "Spin–orbit coupling is left out, which can move the gradients at and beside Ir and In. In our tests it moved some heavy elements' by next to nothing, and Bi's in Bi₂Se₃ by over half."], "caution": "Some of these results are doubtful; see the notes after them.", "structure": {"cell": {"a": 10.656, "b": 4.165, "c": 7.106, "beta": 90.57}, "sites": [["Ca", "2a", 0, 0, 0], ["Ca", "2a", 0.1388, 0, 0.5314], ["Ir", "2a", 0.2744, 0, 0.0163], ["Ir", "2a", 0.8543, 0, 0.5462], ["In", "2a", 0.436, 0, 0.3187], ["Ge", "2a", 0.4106, 0, 0.7226], ["Ge", "2a", 0.7148, 0, 0.8351], ["Ge", "2a", 0.7305, 0, 0.2314]], "relaxed_in": "r²SCAN", "starting_structure": "a calculated one from the Open Quantum Materials Database"}, "values": {"sites": {"Ca1": {"Vzz_1e21_V_per_m2": -2.93, "asymmetry": 0.83, "isotope": "43Ca", "quadrupole_coupling_size_MHz": 2.89, "highest_NQR_line_MHz": 0.574}, "Ca2": {"Vzz_1e21_V_per_m2": -3.5, "asymmetry": 0.78, "isotope": "43Ca", "quadrupole_coupling_size_MHz": 3.46, "highest_NQR_line_MHz": 0.692}, "Ir1": {"Vzz_1e21_V_per_m2": -14.1, "asymmetry": 0.34, "Vzz_axis": "along b", "isotope": "191Ir", "quadrupole_coupling_size_MHz": 277, "highest_NQR_line_MHz": 141}, "Ir2": {"Vzz_1e21_V_per_m2": -7.04, "asymmetry": 0.96, "Vzz_axis": "along b", "isotope": "191Ir", "quadrupole_coupling_size_MHz": 139, "highest_NQR_line_MHz": 79.4}, "In": {"Vzz_1e21_V_per_m2": 9.74, "asymmetry": 0.26, "isotope": "115In", "quadrupole_coupling_size_MHz": 182, "highest_NQR_line_MHz": 30.1}, "Ge1": {"Vzz_1e21_V_per_m2": 11.2, "asymmetry": 0.32, "isotope": "73Ge", "quadrupole_coupling_size_MHz": 53.0, "highest_NQR_line_MHz": 8.76}, "Ge2": {"Vzz_1e21_V_per_m2": 9.88, "asymmetry": 0.83, "isotope": "73Ge", "quadrupole_coupling_size_MHz": 46.8, "highest_NQR_line_MHz": 7.35}, "Ge3": {"Vzz_1e21_V_per_m2": 10.4, "asymmetry": 0.33, "isotope": "73Ge", "quadrupole_coupling_size_MHz": 49.1, "highest_NQR_line_MHz": 8.1}}}, "ground_state": {"method": "r²SCAN", "program": "dft", "energy_above_hull_meV_per_atom": 73, "magnetic_order": "none"}, "notes_on_the_results": {"notes": ["By Löwdin's projections in the DFT code, Ir1's d orbitals hold 8.13 electrons, and dxy + dx²−y² − (dxz + dyz)/2 − dz² is +0.04, with z along the axis of Vzz; Ir2's d orbitals hold 8.16 electrons, and dxy + dx²−y² − (dxz + dyz)/2 − dz² is −0.04, with z along the axis of Vzz. These counts move charge from anions to cations, so they compare only between sites with like neighbours, and to about 0.03 electron. A positive imbalance makes Vzz more positive, but uneven p orbitals, which aren't counted, often outweigh it.", "The gradient at Ir1 and Ir2 is less sure than the known error says.", "At Ca1, Ca2, In, Ge1, Ge2 and Ge3, a coarser mesh of k-points may change the gradient by up to a quarter, or by 0.04 × 10²¹ V/m² where it is small.", "Where the asymmetry is near 1, Vzz's sign and axis say little."]}, "run_times": {"this_property": ["r²SCAN single point with electric field gradients (8 atoms, 2,560 k-points): 1.7 min on 16 vCPUs (Intel Xeon).", "r²SCAN single point with electric field gradients on a coarser k-mesh as a check (8 atoms, 1,296 k-points): 64 s on 4 vCPUs (Intel Xeon).", "r²SCAN single point (8 atoms, 576 k-points): 22 s on 16 vCPUs (AMD EPYC).", "Together these used 38 vCPU-minutes."]}}